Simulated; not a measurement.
{"formula": "Ca2Fe3O8", "space_group": "P-1", "property": "electric field gradients and quadrupole couplings", "method": {"name": "r²SCAN+U (U = 2.5 eV on Fe)", "program": "dft", "known_error": "In our tests on 74 crystals, none a known magnet or with a U, 83 quadrupole couplings lay typically 10% from the measured ones, but small ones can be far off, and in four salts with nearly degenerate d orbitals Fe's Mössbauer splittings were mostly 1.6 to 3 times too large."}, "notes": ["The gradients are for atoms at rest. Vzz is the tensor's principal value of largest size. A coupling is the size of eQVzz/h, for the isotope's tabulated quadrupole moment Q (Stone, IAEA, INDC(NDS)-0833, 2021). A site's number counts its element's sites in the structure's order.", "The gradients are those of the magnetic state, whose order, uneven filling of the orbitals or slight distortion can give a site a gradient or an asymmetry that the structure's symmetry forbids. Where it makes a site's atoms differ, the largest is given. An NQR line leaves out the hyperfine field of that order, which would split it.", "The remaining notes are on the crystal's structure and ground state.", "In our tests on oxides, the gap in r²SCAN with a U missed measured ones by 0.5 eV on average, and was about as often too wide as too narrow.", "r²SCAN+U can choose the wrong magnetic order, or give one to a crystal that really has none."], "caution": "Some of these results are doubtful; see the notes after them.", "values": {"sites": {"Ca": {"Vzz_1e21_V_per_m2": -2.31, "asymmetry": 0.18, "isotope": "43Ca", "quadrupole_coupling_size_MHz": 2.28, "highest_NQR_line_MHz": 0.486}, "Fe1": {"Vzz_1e21_V_per_m2": -3.29, "asymmetry": 0.57}, "Fe2": {"Vzz_1e21_V_per_m2": 4.79, "asymmetry": 0.37}, "O1": {"Vzz_1e21_V_per_m2": -6.76, "asymmetry": 0.3, "Vzz_axis": "at 87° to its shortest bond (to Fe)", "isotope": "17O", "quadrupole_coupling_size_MHz": 4.18, "highest_NQR_line_MHz": 1.23}, "O2": {"Vzz_1e21_V_per_m2": 6.87, "asymmetry": 0.98, "isotope": "17O", "quadrupole_coupling_size_MHz": 4.25, "highest_NQR_line_MHz": 1.13}, "O3": {"Vzz_1e21_V_per_m2": -5.48, "asymmetry": 0.55, "Vzz_axis": "at 89° to its shortest bond (to Fe)", "isotope": "17O", "quadrupole_coupling_size_MHz": 3.39, "highest_NQR_line_MHz": 0.967}, "O4": {"Vzz_1e21_V_per_m2": -7.1, "asymmetry": 0.59, "Vzz_axis": "at 85° to its shortest bond (to Fe)", "isotope": "17O", "quadrupole_coupling_size_MHz": 4.4, "highest_NQR_line_MHz": 1.25}}}, "structure": {"cell": {"a": 4.946, "b": 6.237, "c": 6.28, "alpha": 118.71, "beta": 107.32, "gamma": 93.69}, "sites": [["Ca", "2i", 0.1603, 0.7292, 0.4462], ["Fe", "1a", 0, 0, 0], ["Fe", "2i", 0.4898, 0.288, 0.0242], ["O", "2i", 0.0971, 0.1014, 0.7905], ["O", "2i", 0.1312, 0.6707, 0.7983], ["O", "2i", 0.3872, 0.1674, 0.2171], ["O", "2i", 0.4591, 0.6433, 0.211]], "relaxed_in": "r²SCAN+U (U = 2.5 eV on Fe)", "starting_structure": "a calculated one from the Materials Project"}, "ground_state": {"method": "r²SCAN+U", "program": "dft", "energy_above_hull_meV_per_atom": 40, "magnetic_order": "antiferromagnetic"}, "notes_on_the_results": {"notes": ["By Löwdin's projections, O1's p orbital along the axis of Vzz holds 1.78 electrons, and the two across it 1.61 each on average; O2's p orbital along the axis of Vzz holds 1.56 electrons, and the two across it 1.73 each on average; O4's p orbital along the axis of Vzz holds 1.78 electrons, and the two across it 1.61 each on average. These counts move charge from anions to cations, so they compare only between sites with like neighbours, and to about 0.03 electron. In our tests an imbalance of under 0.2 electron followed the gradient poorly.", "Where the asymmetry is near 1, Vzz's sign and axis say little.", "The remaining notes are on the crystal's structure and ground state.", "The electrons with a U may settle in several states, and this is the lowest that a search found in this cell."]}, "run_times": {"this_property": ["r²SCAN+U single point with electric field gradients (26 atoms, 140 k-points, spin-polarised): 36 s on 16 vCPUs (AMD EPYC).", "r²SCAN+U single point (26 atoms, 140 k-points, spin-polarised): 49 s on 16 vCPUs (AMD EPYC).", "Together these used 23 vCPU-minutes."]}}